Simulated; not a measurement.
{"formula": "Ca2LaMg9", "space_group": "R-3m", "property": "orbital make-up of the electronic states", "method": {"name": "r²SCAN, with Löwdin's projections of the states", "program": "our DFT code", "known_error": "In our tests on 61 crystals, our DFT code and VASP agreed within 0.05 eV on a centre and 1 point on a share nine times in ten, but another choice of orbitals often changes a share by 10 to 60% of itself, and typically moves a centre by 0.1 eV, or by 0.3 for an early metal's d and 0.7 for a metal's p."}, "notes": ["Our DFT code projects the states on free atoms' orbitals, made orthogonal by Löwdin's method, and our own script averages over energy, so counts and shares are approximate.", "A shell's centre is the mean energy of the middle 80% of its filled states, over all its element's atoms, and its marks are the means around their 10% and 90% points. Its count includes its share of the bonds, so a formally empty shell has one too.", "Energies are from the Fermi level, and states are counted down to −12 eV, or −17 for La 5d. A shell may have gaps between its marks, so its centre is a mean and needn't be a level. Weight in a distant band can pull a mark far out, and the centre too.", "Densities of states are of both spins, and are converged to about 5%, except beside narrow peaks and in dips. Those at the Fermi level are averaged over about 0.1 eV, so beside a steep edge they take in its tail.", "The empty d shell of Ca is projected on for the shares, and not for the counts.", "The d shells of Ca and La are wide enough to take in part of the neighbours' states, so their weight in the filled states and at the Fermi level can be too high.", "The f shell of La is empty in the free atom, so its count is mixed in from other states, and its weight in the filled states and at the Fermi level depends much on the projection."], "caution": "Some of these results are doubtful; see the notes after them.", "values": {"filled_shells": {"La 5d": {"electrons_per_atom": 2.9, "centre_eV": -1.22, "lower_mark_eV": -3.4, "upper_mark_eV": -0.2}, "La 4f": {"electrons_per_atom": 0.1, "centre_eV": -0.76, "lower_mark_eV": -2.3, "upper_mark_eV": -0.1}}, "states_at_the_fermi_level_per_eV_per_atom": 0.65, "mean_states_per_eV_per_atom_in_ranges_from_the_fermi_level": {"−1.5 to 0 eV": 0.55, "−0.3 to 0 eV": 0.68, "0 to 0.3 eV": 0.55, "0 to 1.5 eV": 0.83}, "shares_at_the_fermi_level_percent": {"Ca 3d": 23, "La 5d": 19, "La 4f": 2, "the rest": 57}, "states_at_the_fermi_level_per_eV_per_atom_of_its_element": {"Ca 3d": 0.88, "La 5d": 1.47, "La 4f": 0.13}}, "structure": {"cell": {"a": 6.152, "c": 29.914}, "sites": [["Ca", "6c", 0, 0, 0.1426], ["La", "3a", 0, 0, 0], ["Mg", "3b", 0, 0, 0.5], ["Mg", "6c", 0, 0, 0.3336], ["Mg", "18h", 0.1654, 0.8346, 0.2503]], "relaxed_in": "r²SCAN", "starting_structure": "a calculated one from the Alexandria database"}, "ground_state": {"method": "r²SCAN", "program": "our DFT code", "energy_above_hull_meV_per_atom": 22, "magnetic_order": "none"}, "notes_on_the_results": {"notes": ["Within 1.5 eV of the Fermi level the density of states, per eV and atom and averaged over about 0.1 eV, is highest (3.77) at the upper end of that range. Within 1.5 eV of the Fermi level it is lowest (0.28) at the lower end of that range.", "The rest of the states lies in shells that aren't named, such as most elements' outer s, or in no orbital, as between the atoms. At the Fermi level it is so large that the named shells are a poor description. Most metals' empty p shells aren't projected on, so their neighbours' counts and shares take in part of that weight."]}, "run_times": {"this_property": ["Our DFT code, r²SCAN single point with density of states, 2 runs (12 atoms, 7×7×7 k-mesh, 13×13×13 k-mesh for the density of states): 29 s each on 16 vCPUs (AMD EPYC).", "Of these, the runs added for the analysis of the shells (methods run: r²SCAN) used 7.7 vCPU-minutes.", "Of these, the runs added for the analysis of the Fermi level (methods run: r²SCAN) used 7.7 vCPU-minutes.", "A calculation may also rest on runs that weren't added for it."]}}